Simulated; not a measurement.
{"formula": "NaLi2RuH5", "space_group": "Immm", "property": "refractive index and optical absorption", "method": {"name": "r²SCAN by independent particles, moved to HSE06's gap, without excitons, local fields, phonons or spin–orbit coupling", "program": "dft", "known_error": "In our tests on 54 crystals with direct gaps over 1.2 eV, it missed the refractive index measured below the gap by 3% on average, while Abbe numbers were about a quarter too high, and absorption near the edge was often only half the measured."}, "notes": ["The onsets share the error of HSE06's gap. In our tests on 13 compounds of Ru, Rh or Os without moments, to which it gave under 2.3 eV, HSE06's gap was always wider than the measured one, by 0.35 eV on average.", "Coordinates of k are in the reciprocal axes of the conventional cell."], "caution": "Some of these results are doubtful; see the notes after them.", "values": {"refractive_index_at_long_wavelengths": 2.01, "electronic_permittivity": 4.03, "refractive_index_at_589_nm": 2.07, "refractive_index_at_589_nm_by_polarisation": {"along a": 2.02, "along b": 2.06, "along c": 2.13}, "birefringence_at_long_wavelengths": 0.094, "birefringence_at_589_nm": 0.106, "abbe_number": null, "onset_of_direct_absorption_at_1_per_μm_eV": 2.99, "onset_above_band_gap_eV": 0.68, "onset_of_direct_absorption_at_10_per_μm_eV": 5.96, "direct_absorption_at_589_nm_per_μm": 0, "efficiency_of_an_ideal_solar_cell_0.5_μm_thick_by_direct_absorption_percent": 2.3}, "structure": {"cell": {"a": 3.425, "b": 5.103, "c": 9.325}, "sites": [["Na", "2a", 0, 0, 0], ["Li", "4j", 0.5, 0, 0.286], ["Ru", "2c", 0.5, 0.5, 0], ["H", "2d", 0.5, 0, 0.5], ["H", "8l", 0, 0.2318, 0.3669]], "relaxed_in": "r²SCAN", "starting_structure": "a calculated one from the Alexandria database"}, "ground_state": {"method": "r²SCAN", "program": "dft", "energy_above_hull_meV_per_atom": 32, "magnetic_order": "none"}, "notes_on_the_results": {"notes": ["Every transition is moved up by 1.29 eV, which makes the least direct gap 2.92 eV, as in HSE06. The band gap in HSE06 is 2.31 eV, and without phonons nothing is absorbed between the two.", "The transition across r²SCAN's least direct gap, at the zone-boundary point k = (0.5, 0.5, 0.5), is forbidden or nearly so: its Kane energy 2|p|²/m is under 0.01 eV. No transition at that point up to 3.0 eV higher has a mean Kane energy of 1 eV.", "Some polarisation reaches 1 per μm at 2.94 eV, and each has done so by 3.71 eV. But they don't all reach it at once until 4.37 eV. By axis, it is first reached at 3.03 eV along a, 2.94 eV along b and 3.71 eV along c.", "Up to 10 eV, the mean ε₂, smoothed by 0.1 eV, has peaks of 9.8 at 6.3 eV and 4.7 at 9.0 eV.", "The mean index rises by 0.0491 from 656 to 486 nm, for an Abbe number of 21.8, which doesn't count, since with phonons the crystal would absorb some of that light across its indirect gap.", "Sunlight (AM1.5G) offers 8.8 mA/cm² above the band gap of 2.31 eV, of which a film 500 nm thick on a mirror, with no reflection at its front, absorbs 1.3 by direct transitions. With only the radiative loss of a perfect absorber with that gap, a film's efficiency would be 2.3%. With so indirect a gap a real film also absorbs with a phonon's help, as silicon does, and could be far more efficient.", "The remaining notes are on the crystal's structure and ground state.", "At its size, the gap in r²SCAN is typically 20 to 40% too narrow, by our tests, and can be under half the real one."]}, "run_times": {"this_property": ["HSE06 single point with band energies (9 atoms, 243 k-points, bands at 6 k-points): 18 s on 16 vCPUs (Intel Xeon).", "r²SCAN single point with independent-particle optics (9 atoms, 432 k-points, 45 bands, k·p interpolation between the k-points): 40 s on 4 vCPUs (Intel Xeon).", "r²SCAN single point with independent-particle optics (9 atoms, 432 k-points, 1 k-point for the optics, 18 empty bands): 11 s on 4 vCPUs (Intel Xeon).", "Together these used 8.2 vCPU-minutes."]}}